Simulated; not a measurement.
{"formula": "YIr2Si2", "space_group": "I4/mmm", "property": "vacancy", "of": {"defect": "Si vacancy", "charge": 0}, "method": {"name": "r²SCAN supercell, relaxed in a fixed cell", "program": "dft", "known_error": "In 25 pure metals the vacancy's energy was 0.3 eV from the measured one on average and up to 1.1 eV off; no alloy or metallic compound was checked, and of magnetic compounds only two oxides, whose O vacancies were 0.3 and 0.9 eV too high."}, "notes": ["It is in a supercell of 60 atoms that repeats every 9.9 Å.", "In the compound the chemical potential of Si is at most its element's, and wherever it is lower, the vacancy costs less by as much.", "The values leave out spin–orbit coupling."], "caution": "The crystal's structure or ground state is in some doubt; see the notes after the results.", "structure": {"cell": {"a": 4.061, "c": 9.936}, "sites": [["Y", "2a", 0, 0, 0], ["Ir", "4d", 0, 0.5, 0.25], ["Si", "4e", 0, 0, 0.3778]], "relaxed_in": "r²SCAN", "starting_structure": "a calculated one from the Materials Project"}, "values": {"formation_energy_with_its_atom_put_in_its_element_eV": 3.32, "the_same_with_no_atom_moved_eV": 3.61, "element_as": "Si (space group Fd-3m)", "change_of_net_moment_muB": 0.0}, "ground_state": {"method": "r²SCAN", "program": "dft", "energy_above_hull_meV_per_atom": 0, "magnetic_order": "none"}, "notes_on_the_results": {"notes": ["Relaxing moves the nearest atoms: 4 Ir by under 0.01 Å; 1 Si by under 0.01 Å.", "A learned potential (PET-OMat) gave DFT its first guess, and found no other low minimum by pushing the atoms around this vacancy.", "The remaining notes are on the crystal's structure and ground state.", "Learned potentials relaxed some other structures of this formula and put them higher, and DFT didn't calculate them, so one may still be lower."]}, "run_times": {"this_property": ["The learned potential PET-OMat, relaxations of a supercell with a vacancy (59 atoms, 1 defect position): 34 s on 16 vCPUs (AMD EPYC).", "r²SCAN relaxation in a fixed cell, 2 runs (18 k-points): 50 s (60 atoms, 4 steps) and 61 s (59 atoms, 5 steps) on 16 vCPUs (AMD EPYC).", "r²SCAN single point, 4 runs (59 atoms): from 36 s (18 k-points) to 3.8 min (175 k-points) on 16 vCPUs (AMD EPYC), summing to 7.0 min.", "r²SCAN single point, 2 runs (5 atoms): 9 s (216 k-points) and 58 s (2,100 k-points) on 4 vCPUs (AMD EPYC).", "Together these used 2.6 vCPU-hours.", "Its runs, timed or not, include those on the perfect crystal, but not any shared ones behind its element's energy."]}}